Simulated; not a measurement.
{"series": "Loss of Et from LaEtZ2 as a radical, in the gas", "what_changes": "the ligand Z, which stays", "about": "These values are gathered from the members' own records, and the series may have further members that aren't given here. A pair of members is compared in the methods that have both. The methods disagree on it if two put it in opposite orders, each by more than any stated margin, and it's otherwise too close to tell if one is within that margin. Signs are counted likewise. A percentage is null where the mean size is within the margin. Agreement between methods doesn't show that they're right.", "quantities": [{"quantity": "the reaction's enthalpy at 298 K, in kJ/mol", "methods_and_checks": ["Single points, in Gaussian bases, on PBE0-D3(BJ) structures, with shared vibrational and spin–orbit terms. CCSD(T) is in a triple-zeta basis, with MP2's correction to quadruple zeta. A member may never have been made. The check that follows covers only the members that are marked as within it. On 30 measured transition metals' bond enthalpies (nearly all to F, Cl or methyl, and none of them to Zr or Hf), ωB97M-V is off by a mean of 18 kJ/mol (4.8%), and passes the marks that were set beforehand."], "members": [{"member": "LaCp2Et (Z = Cp)", "note": "CCSD(T) is unsure for LaCp2, whose T1 diagnostic is 0.070.", "ωB97M-V": 266.1, "PBE0-D3(BJ)": 243.1, "r²SCAN-D4": 231.3, "ωB97M(2)": 256.5, "CCSD(T)": 262.8}, {"member": "LaEt3 (Z = Et)", "ωB97M-V": 270.9, "PBE0-D3(BJ)": 253.5, "r²SCAN-D4": 241.6, "ωB97M(2)": 259.4, "CCSD(T)": 259.1}, {"member": "LaEtCl2 (Z = Cl)", "ωB97M-V": 279.2, "PBE0-D3(BJ)": 263.6, "r²SCAN-D4": 251.4, "ωB97M(2)": 269.4, "CCSD(T)": 267.8}], "agreement": {"margin": 4.0, "all methods": {"on_each_member's_sign": {"agree": 3, "disagree": 0}, "on_each_pair's_order": {"agree": 2, "disagree": 0, "too_close_to_tell": 1}}, "PBE0-D3(BJ) against ωB97M-V": {"on_each_member's_sign": {"agree": 3, "disagree": 0}, "on_each_pair's_order": {"agree": 3, "disagree": 0}, "mean_difference": -18.7, "mean_absolute_difference_as_percent_of_the_mean_size": 6.9, "mean_absolute_difference_in_changes_between_members_as_percent_of_their_mean_size": 56.5}, "r²SCAN-D4 against ωB97M-V": {"on_each_member's_sign": {"agree": 3, "disagree": 0}, "on_each_pair's_order": {"agree": 3, "disagree": 0}, "mean_difference": -30.6, "mean_absolute_difference_as_percent_of_the_mean_size": 11.3, "mean_absolute_difference_in_changes_between_members_as_percent_of_their_mean_size": 53.4}, "ωB97M(2) against ωB97M-V": {"on_each_member's_sign": {"agree": 3, "disagree": 0}, "on_each_pair's_order": {"agree": 2, "disagree": 0, "too_close_to_tell": 1}, "mean_difference": -10.3, "mean_absolute_difference_as_percent_of_the_mean_size": 3.8, "mean_absolute_difference_in_changes_between_members_as_percent_of_their_mean_size": 14.5}, "CCSD(T) against ωB97M-V": {"on_each_member's_sign": {"agree": 3, "disagree": 0}, "on_each_pair's_order": {"agree": 2, "disagree": 0, "too_close_to_tell": 1}, "mean_difference": -8.83, "mean_absolute_difference_as_percent_of_the_mean_size": 3.2, "mean_absolute_difference_in_changes_between_members_as_percent_of_their_mean_size": 64.9}}}, {"quantity": "the length of the bond that breaks, in Å", "methods_and_checks": ["Relaxed in PBE0-D3(BJ), in the DFT code. On 33 measured gas-phase bond lengths, PBE0-D3(BJ) is off by a mean of 0.009 Å (0.5%), and passes the marks that were set beforehand."], "members": [{"member": "LaCp2Et (Z = Cp)", "PBE0-D3(BJ)": 2.484}, {"member": "LaEt3 (Z = Et)", "PBE0-D3(BJ)": 2.468}, {"member": "LaEtCl2 (Z = Cl)", "PBE0-D3(BJ)": 2.411}]}]}